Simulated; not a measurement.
{"formula": "SrCoNiSi2", "space_group": "I-4m2", "property": "magnetocrystalline anisotropy and orbital moments", "method": {"name": "r²SCAN with spin–orbit coupling, in the projected form, by second variation, summed by tetrahedra", "program": "dft", "known_error": "On 20 ferromagnetic metals in our tests, given their measured structures and orders, it had the measured easy direction for 16 and the anisotropy constant within a factor of two for 10, but another order can reverse its sign. r²SCAN has no unique form for spins that can tilt. On 60 random magnets with small cells, in the DFT code but with smearing, older PAW data and coarser k-meshes, the spin–orbit part in its multicollinear form, which we trust less, differed from the projected form's by a median of 21%, and had the other sign for 6. In the projected form, second variation came within 10% of self-consistent runs for 56 of the 58 of those that had both."}, "notes": ["The anisotropy is for 0 K, and includes the dipolar energy. We haven't tested the orbital moments against measurements.", "The remaining notes are on the crystal's structure and ground state.", "r²SCAN puts the magnetic metals Cr, Fe and Co too low in energy beside many of their compounds, so one that has been made can seem unstable, most of all where that element is among its competing phases.", "r²SCAN can give a metal moments that are too large, or that the real one lacks, and can choose the wrong order."], "values": {"anisotropy_constant_MJ_per_m3": -0.12, "anisotropy_energy_meV_per_magnetic_atom": -0.065, "easy_plane_at_right_angles_to": "c", "direction_is_clear_of_the_k_point_error": true, "orbital_moments_μB": {"spins along c": {"Co": 0.039, "Ni": 0.013}, "spins along a": {"Co": 0.038, "Ni": 0.004}}}, "structure": {"cell": {"a": 4.015, "c": 10.377}, "sites": [["Sr", "2a", 0, 0, 0], ["Co", "2c", 0, 0.5, 0.25], ["Ni", "2d", 0, 0.5, 0.75], ["Si", "4e", 0, 0, 0.3545]], "relaxed_in": "r²SCAN", "starting_structure": "a calculated one from the Alexandria database"}, "ground_state": {"method": "r²SCAN", "program": "dft", "energy_above_hull_meV_per_atom": 15, "magnetic_order": "antiferromagnetic"}, "notes_on_the_results": {"notes": ["In the calculated order, spins are parallel out to 5.68 Å, and opposed in all of the Co–Co pairs at 5.91 Å and in none at 8.03 Å. The real crystal's pattern can be another.", "Spin–orbit coupling is added to the collinear state by second variation. In r²SCAN the spin moments within atomic spheres are Co ±1.00, Ni ±0.23 μB.", "The spins lie in the plane at right angles to c. Along c they cost 0.065 meV per magnetic atom more, so K = −0.124 MJ/m³, to within about 0.008 from the k-points and how they are summed.", "In meV per magnetic atom, the energy along a less that along c is made of −0.048 from spin–orbit coupling in second variation with smearing, −0.008 from removing the smearing and −0.009 from the dipolar fields between the atoms (without a sample's shape). Half the change in each element's spin–orbit energy is Sr −0.002, Co −0.011, Ni −0.040, Si +0.004. That splits what two elements cause together equally between them, and would add up to the first part if second order were exact.", "Orbital moments are means over a site's atoms, projected on orthogonalised (Löwdin) atomic orbitals, in second variation, and positive where parallel to the atom's spin.", "The dipolar part is summed over the spin density of the run without spin–orbit coupling. It leaves out each atom's field on itself, taking an atom to be all the points that lie nearest to it.", "In its projected form, r²SCAN sees the spin density only along the direction that is being tested, so a tilt of the spins away from that direction has no exchange field.", "The finest k-mesh has 2,592 points. The directions' energies are summed on it by tetrahedra, which have no smearing but converge more slowly with the k-mesh. The density, the spin and orbital moments and the elements' shares have a Gaussian smearing of 0.1 eV. The PAW data and the cutoff, of 561 eV, are the defaults of the DFT code."]}, "run_times": {"this_property": ["r²SCAN single point (10 atoms, 324 k-points, spin-polarised): 19 s on 4 vCPUs (Intel Xeon).", "NumPy and SciPy, dipolar sum over the spin density: 3 s on 4 vCPUs (Intel Xeon).", "r²SCAN single point with force-theorem magnetic anisotropy, continued from the converged state (10 atoms, 324 k-points, 2,592-point k-mesh for the non-self-consistent bands, spin-polarised): 4.7 min on 4 vCPUs (Intel Xeon).", "Together these used 20 vCPU-minutes."]}}